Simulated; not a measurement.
{"film": "amorphous In–Ga–Zn oxide (In:Ga:Zn = 4:1:1)", "defect": "one H in an oxygen vacancy", "method": "Plane-wave PAW DFT in VASP 6.6.1, with the potentials In_d, Ga_d_GW, Zn, O and H, at 450 eV, in a periodic amorphous cell of about 72 metal atoms, made self-consistent at the one k-point (¼, ¼, ¼). Each run begins with a rough one in PBEsol, which in a charged cell gives a BRMIX warning, as it starts from neutral atoms. Every run is a single point at a structure that r²SCAN relaxed in our DFT code, in a cell that a learned potential had quenched. A defect's structure is a minimum from a search about one site. It needn't be the lowest there, nor its charge the stable one. The cell has one defect for about 100 O, and a uniform background cancels any charge. Its O are matched to the perfect film's by the least movement, which also names any vacant site, and a distance from the defect is from the nearest of that site and its H. r²SCAN and LAK are meta-GGAs, and HSE06 is a screened hybrid. A quadrupole coupling, as NMR sees it, is C_Q = eQV_zz/h, where V_zz is the largest principal value in size of the electric field gradient at the nucleus, with the atoms at rest and no spin. η is that tensor's asymmetry, from 0 to 1, and near 1 the sign of C_Q means little. Q is 2.85783 for ²H, −25.58 for ¹⁷O, 772 for ¹¹⁵In, 107 for ⁷¹Ga and 122 for ⁶⁷Zn, in mb (Pyykkö, Mol. Phys. 116, 1328, 2018), the last good to 8%. The cores are frozen, so their polarisation is left out. The atoms described are any H, any hydroxyl's O, the nearest metal to any H on metal and, where electrons are trapped, the nearby metal or pair of metals whose spheres gain most s electrons in r²SCAN. Beside an H, those must also match the metals that hold the electrons in our DFT code. If that leaves no O or no metal, the most changed one is added, which is that within 4 Å whose 1s level the defect moves most, up or down. In, Ga and Zn count as bonded to O within 2.65, 2.35 and 2.5 Å, and to H within 2.45, 2.2 and 2.25, and H to O within 1.3.", "film's_making": "The film is modelled by 7 cubic, periodic and stoichiometric cells of 174 atoms, with no surface and no hydrogen of their own. A learned potential cooled each from a melt, at 10 K/ps from 1,900 to 700 K, at no pressure. 1 more of this film's cells was dropped for beginning to crystallise. r²SCAN relaxed the cells to zero pressure, though a cube keeps a shear stress of about 1 GPa, and aged them: it put a vacancy (neutral, and +2) or a proton at each O, or a hydride beside each metal atom, relaxed, undid that and relaxed again, and kept any form that was over 0.04 eV lower with no O–O or metal–metal bond. A wider search can still find lower ones. A sputtered or ALD film isn't made so, and its structure may differ.", "known_errors": "Against PySCF's r²SCAN with all electrons in 11 small molecules, the gradients at In, Ga and Zn were on average 10 to 12% too small with the usual potentials, and 2 to 4% with semicore ones, which free the next s and p shells. With either they were about 4% too small at O, and 3% too large at H. In four cells of amorphous InGaZnO₄, semicore potentials raised In's by 10%, Ga's by 9% and Zn's by 4%. No value here is corrected for that. In five defects' cells with the usual potentials, a cutoff of 600 eV or four k-points moved an element's in r²SCAN by under 1% on average. No larger cell was tried, and no second code has repeated a film.", "lab_check": "Against seven measured couplings of Zn, Ga and O in crystalline oxides and hydroxides, r²SCAN's median miss was 20%, which misses our bar of 15%, LAK's 20% and HSE06's 18%. r²SCAN's were 20 to 26% too small at three Ga, 43% at the one Zn, and up to 17% too large at three O. With semicore potentials, which we tried afterwards, its median miss was 18%. We found none at In or H, or in a film.", "series": "Quadrupole couplings: single H atoms in oxygen vacancies in amorphous In–Ga–Zn oxide (In:Ga:Zn = 4:1:1)", "cell": {"name": "cell 1, site 140, from a later search", "atoms_with_no_defect": "In48 Ga12 Zn12 O102", "side_Å": 13.16, "film's_density_g/cm³": 6.37}, "charge": "−1", "hydrogen_is": "H on metal", "metals_about_the_vacant_site_in_the_perfect_film": "InGa2", "atoms_within_4_Å_of_the_defect_or_described_below,_by_their_numbers_in_this_cell,_xyz_in_Å": "the vacant site: 1.10 -0.33 -0.96; H 173: 0.00 0.00 0.00; Ga 51: 0.25 1.49 -0.38; Ga 50: 0.80 -1.24 -2.25; In 5: 2.75 -0.57 -0.54; O 159: -1.04 -0.87 -2.08; O 158: 0.17 2.14 1.38; In 15: -2.24 -1.24 -0.33; O 111: 1.97 -0.81 1.54; O 169: 2.83 1.53 0.03; O 96: -1.46 2.14 -1.04; O 88: 0.98 2.30 -1.89; O 131: -2.60 0.36 1.20; O 114: -0.78 -2.78 0.60; O 115: 0.73 -3.10 -2.02; O 161: 1.22 -0.67 -4.02; Zn 71: -1.47 1.41 2.34; In 9: 0.82 -2.45 1.90; In 28: 1.52 0.95 2.66; In 17: -2.03 0.96 -2.72; O 97: 3.64 -2.85 -0.43; O 82: -3.53 0.24 -1.41; O 103: 4.91 -0.42 -1.03; O 139: 3.46 -2.34 -3.21; In 18: -3.31 2.06 0.05; O 125: -0.26 0.93 3.78; In 34: 2.77 3.29 -1.21", "about_this_form": ["In r²SCAN this form's highest filled level lies over the conduction edge or within 0.3 eV of it, so in a larger cell the band may take its electrons.", "Its H is bonded as at charge +1, and metals nearby trap the two further electrons. Except in Ga-rich films with no In, such forms nearly always lie over their site's form at +1 in HSE06, even with the Fermi level at the conduction edge."], "nuclei": [{"nucleus": "²H of atom 173", "is": "an H on metal", "neighbours_(and_how_many_O_each_metal_has)": "Ga at 1.55 Å (3 O); nearest O at 2.48 and 2.55 Å", "C_Q_MHz": {"r²SCAN": 0.077, "LAK": 0.08, "HSE06": 0.078}, "η": {"r²SCAN": 0.04, "LAK": 0.04, "HSE06": 0.04}}, {"nucleus": "¹⁷O of atom 97", "is": "the most changed O within 4 Å", "neighbours_(and_how_many_O_each_metal_has)": "In at 2.11 Å (5 O), In at 2.21 Å (6 O), In at 2.36 Å (6 O), In at 2.45 Å (4 O)", "from_the_defect_Å": 3.62, "in_the_perfect_film": "In at 2.14 Å (5 O), In at 2.24 Å (6 O), In at 2.26 Å (6 O), In at 2.47 Å (6 O)", "moved_from_there_Å": 0.18, "in_the_perfect_film_in_r²SCAN": {"C_Q_MHz": 2.31, "η": 0.86}, "C_Q_MHz": {"r²SCAN": -1.76, "LAK": -1.59, "HSE06": -1.92}, "η": {"r²SCAN": 0.61, "LAK": 0.58, "HSE06": 0.67}}, {"nucleus": "⁷¹Ga of atom 51", "is": "the nearest metal to an H on metal", "neighbours": "O at 1.86, 1.88 and 1.94 Å; H at 1.55 Å; nearest metal In at 3.01 Å", "from_the_defect_Å": 1.55, "in_the_perfect_film": "O at 1.86, 1.87, 1.90, 2.05 and 2.20 Å; nearest metal In at 3.04 Å", "moved_from_there_Å": 0.47, "in_the_perfect_film_in_r²SCAN": {"C_Q_MHz": 23.0, "η": 0.56}, "C_Q_MHz": {"r²SCAN": -29.7, "LAK": -29.9, "HSE06": -30.5}, "η": {"r²SCAN": 0.83, "LAK": 0.83, "HSE06": 0.82}}, {"nucleus": "¹¹⁵In of atom 5", "is": "a metal with a share of the trapped electrons", "neighbours": "O at 2.18, 2.22, 2.24 and 2.45 Å; nearest metal Ga at 2.68 Å", "from_the_defect_Å": 1.72, "in_the_perfect_film": "O at 2.13, 2.13, 2.16, 2.18, 2.24 and 2.41 Å; nearest metal Ga at 3.12 Å", "moved_from_there_Å": 0.55, "s_electrons_gained_in_r²SCAN": 0.17, "in_the_perfect_film_in_r²SCAN": {"C_Q_MHz": 146, "η": 0.95}, "C_Q_MHz": {"r²SCAN": -262, "LAK": -276, "HSE06": -280}, "η": {"r²SCAN": 0.34, "LAK": 0.3, "HSE06": 0.34}}, {"nucleus": "⁷¹Ga of atom 50", "is": "a metal with a share of the trapped electrons", "neighbours": "O at 1.88, 1.88 and 1.90 Å; nearest metal In at 2.68 Å", "from_the_defect_Å": 1.61, "in_the_perfect_film": "O at 1.83, 1.85, 1.85 and 1.86 Å; nearest metal Ga at 3.13 Å", "moved_from_there_Å": 0.37, "s_electrons_gained_in_r²SCAN": 0.08, "in_the_perfect_film_in_r²SCAN": {"C_Q_MHz": -8.2, "η": 0.95}, "C_Q_MHz": {"r²SCAN": 11.1, "LAK": 11.9, "HSE06": 11.4}, "η": {"r²SCAN": 0.81, "LAK": 0.98, "HSE06": 0.82}}], "other_atoms_within_4_Å": {"columns": "the atom (and its neighbours), its distance from the defect in Å, C_Q in MHz in the perfect film in r²SCAN, the same here in r²SCAN, LAK and HSE06, and η here in r²SCAN", "rows": ["O 159 (In2Ga, was In3Ga) 2.47 -2.19 3.76 3.51 3.96 0.51", "O 158 (In2GaZn) 2.55 -2.56 1.85 1.73 1.97 0.32", "In 15 (6 O) 2.58 -164 -164 -162 -174 0.39", "O 111 (In3) 2.63 4.47 4.77 4.50 5.02 0.40", "O 169 (In3, was In3Ga) 2.73 3.02 2.82 2.54 3.03 0.76", "O 96 (In3Ga) 2.79 -1.76 -1.24 -1.20 -1.29 0.68", "O 88 (In2Ga) 2.79 3.37 3.46 3.26 3.56 0.80", "O 131 (In3Zn) 2.89 -2.33 -2.12 -2.00 -2.19 0.58", "O 114 (In3Zn) 2.95 2.95 2.70 2.57 2.86 0.69", "O 115 (In2GaZn) 2.99 -2.87 2.62 2.48 2.77 0.84", "O 161 (Ga2Zn) 3.08 5.47 5.17 4.73 5.41 0.17", "Zn 71 (4 O) 3.10 -23.9 -21.4 -21.7 -22.2 0.92", "In 9 (4 O) 3.21 127 122 119 -128 0.96", "In 28 (5 O) 3.21 -143 116 114 122 0.97", "In 17 (5 O) 3.53 -329 -321 -318 -339 0.99", "O 82 (In4) 3.81 2.76 2.23 2.12 2.30 0.39", "O 103 (In4) 3.81 -2.09 -1.89 -1.76 -1.97 0.72", "O 139 (In2Ga) 3.83 4.61 5.01 4.73 5.22 0.80", "In 18 (6 O) 3.90 -202 -214 -212 -225 0.74", "O 125 (In2Zn2) 3.90 -1.54 1.35 -1.20 1.45 0.95", "In 34 (6 O) 3.99 169 -205 -204 -218 0.90"]}, "run_times": ["r²SCAN ground state, with core levels and field gradients, in VASP, 2 runs (174 atoms): 475 to 649 s each on 16 vCPUs (AMD EPYC, Intel Xeon).", "LAK ground state, with core levels and field gradients, in VASP (174 atoms): 834 s on 16 vCPUs (Intel Xeon).", "HSE06 ground state, with core levels and field gradients, in VASP (174 atoms): 4,674 s on 16 vCPUs (AMD EPYC)."]}